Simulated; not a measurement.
{"formula": "CoMnWO6", "space_group": "P-31c", "property": "band gap", "method": {"name": "HSE06, without phonons or spin–orbit coupling, but for the values that name the coupling", "program": "dft", "known_error": "In our tests on 44 magnetic insulators of 3d metals, HSE06 missed the measured gap, mostly an edge of absorption, by 0.7 eV on average, and was usually too wide."}, "notes": ["The least direct gap is taken within one spin.", "HSE06's band edges were sought on its k-mesh, at points where the ground state's bands lie at or near their edges, and where its own levels pointed to a narrower gap. So a place that symmetry doesn't fix is usually taken from those bands, and is only rough.", "Excitations within a partly filled d shell can absorb light far below this gap.", "That is with the moments along c, and is only an estimate, since a magnet's band edges may be other states in the two methods.", "Coordinates of k are in the reciprocal axes of the conventional cell.", "The remaining notes are on the crystal's structure and ground state.", "r²SCAN+U can choose the wrong magnetic order, or give one to a crystal that really has none."], "values": {"band_gap_eV": 2.79, "gap_type": "indirect", "valence_top_at": "M", "conduction_bottom_at": "near k = (0.67, −0.33, 0.07)", "least_direct_gap_eV": 2.93, "least_direct_gap_at": "near k = (0.67, −0.33, 0.07)", "band_gap_with_spin_orbit_eV": 2.78, "sizes_of_the_largest_moments_within_atomic_spheres_μB": {"Co": 2.66, "Mn": 2.59}}, "structure": {"cell": {"a": 4.955, "c": 8.915}, "sites": [["Co", "2b", 0, 0, 0], ["Mn", "2c", "1/3", "2/3", 0.25], ["W", "2d", "2/3", "1/3", 0.25], ["O", "12i", 0.0028, 0.3563, 0.1338]], "relaxed_in": "r²SCAN+U (U = 2.3 eV on Co, 1.7 eV on Mn and 3 eV on W)", "starting_structure": "a calculated one from the Alexandria database"}, "ground_state": {"method": "r²SCAN+U", "program": "dft", "energy_above_hull_meV_per_atom": 59, "band_gap_eV": 1.99, "band_gap_with_spin_orbit_eV": 1.99, "magnetic_order": "ferrimagnetic"}, "notes_on_the_results": {"notes": ["Both edges belong to the spin of the negative moments.", "The gap with spin–orbit coupling is HSE06's, less the 0.01 eV that the coupling takes from the gap in r²SCAN+U on this structure."]}, "run_times": {"this_property": ["HSE06 single point with band energies (18 atoms, 48 k-points, bands at 4 k-points, spin-polarised): 49 s on 16 vCPUs (AMD EPYC)."]}}